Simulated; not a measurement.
{"property": "capture of carriers at a defect's level", "host": "α-Al₂O₃", "formula": "Al2O3", "space_group": "R-3c", "defect": "La on a site of Al next to Y on a site of Al", "symbol": "La_Al–Y_Al", "level": "(0/-1)", "series": ["Capture at the levels of La_Al–Y_Al in α-Al₂O₃", "Capture at the (0/-1) level of La_Al in α-Al₂O₃, alone and with a neighbouring defect", "Capture at the (0/-1) level of Y_Al in α-Al₂O₃, alone and with a neighbouring defect"], "method": "Every value is calculated by DFT, and not measured, in our plane-wave PAW DFT code. Each is under its method's name: the screened hybrid HSE06; DD-r²SCAN, which is r²SCAN with a share of 1/ε∞ = 0.322 of unscreened exact exchange; the middle-range hybrid HISS; or plain r²SCAN, whose gap is too narrow. The cell has 190 sites, on r²SCAN's lattice, with one mean-value k-point and smooth cutoffs centred on 510 eV (HSE06 and HISS) and 540 eV (DD-r²SCAN and r²SCAN). Each charge's start came from a search of many sites, shapes and spins in r²SCAN and HSE06, on an earlier build. HSE06 relaxed those starts. To find two states that a downhill path joins, one charge's structure is then given the other charge and relaxed. Each method relaxed both states at those spins, and followed each along the line through the minima, with closed shells kept unpolarised. Lower electronic states were searched for at both minima's structures, and not at the other points. The points take a looser SCF tolerance than the default, which moved a test's energy by under 0.2 meV. Where the carrier leaves its orbital on the defect, the difference of the two curves is extended as a straight line. Levels have Kumagai and Oba's correction (Phys. Rev. B 89, 195205), and count from that method's own band edges. The ions beyond the cell are added, as a second vibration that a point charge displaces, to the relaxation energies, Huang–Rhys factors, light, barriers and cross-sections. Cross-sections follow Alkauskas, Yan and Van de Walle (Phys. Rev. B 90, 075202), on each method's anharmonic curves. All take HSE06's electron–phonon coupling with the bands within 26 meV of the edge, uncorrected for the cell's charge, and a point charge's Sommerfeld factor at HSE06's harmonic mean mass. That analysis is by our own code. There is no spin–orbit coupling, dispersion term, vibrational entropy or narrowing of the gap by vibrations.", "lab_check": {"result": "This kind missed most of the marks that were set before it was compared with measurements. Only its levels passed. The figures are HSE06's, mostly for Si, Ge and GaN, and no gate oxide or silicon nitride was checked.", "levels": "Passed in HSE06 and DD-r²SCAN, and missed in the other two. 55 of 57 were found, and missed by 0.13 eV on average (10% of the gap), and by up to 0.67. DD-r²SCAN's missed by 0.13, HISS's by 0.18 and r²SCAN's by 0.28. Differences within a host missed by 0.14 eV, which is 90% of their mean size, though those over 0.2 eV had the right sign in 93% of pairs. The only three in oxides (Ga₂O₃ and ZnO) were all about 0.4 eV too shallow (34 to 71% of their depth). HSE06's gaps of GaN and AlN are 8% too narrow, and the other hybrids' 5 to 16% too wide. Oxides' gaps may be further off.", "relaxation_energies": "Missed. 20 were too large by 0.17 eV on average (53% of the measured mean), as an offset and not a factor, and the other hybrids' were larger still. In GaN about 0.07 eV of that comes from how the measured ones are defined. Changes within a host were good to 28%, and those over 0.1 eV had the right sign in 96% of pairs. Ten phonon energies were 37% too low, largely as they leave out the ions beyond the cell.", "light": "Missed. All 16 energies were too low, by 0.45 eV on average (17%; DD-r²SCAN's missed by 12% and HISS's by 11%) and by up to 1.3 in ZnO, though changes over 0.2 eV within a host all had the right sign. Ten widths in GaN were within 11% on average, but their order was unreliable.", "cross_sections": "Missed badly. 30 of 44 got a value. The 16 that release under three times their relaxation energy were off by a median factor of 10, and by up to 10⁵. The other 14 were off by a median factor of about 6,000, and by up to 10¹⁰ or more, nearly all too low, as were all 7 at attractive centres.", "barriers": "Missed. The cross-sections' own had a value for only 11, which missed by 0.02 eV on average, or as much as their size. Of the 16 classical barriers on the curves, 8 were under 0.1 eV, and the rest were 0.12 to 2.3 eV. So a high barrier or a small cross-section here doesn't show that the real capture is slow."}, "known_error": "A random sample, of 69 levels of 25 defects, was repeated in HSE06 in a cell about twice as large, at one k-point. In gaps over 2 eV the levels moved by 0.3% of the gap on average, the relaxation energies by 1.5% of their mean and the barriers by 5% of theirs. In narrower gaps those were 1.3%, 7% and 27%, the last mostly in a few cases. Cross-sections typically moved under twofold, but at worst by over 10⁵ (in Ge). By the later, fuller set of those repeats, about one in nine distances between the minima, and one in seven Huang–Rhys factors, moved by 10% or more. Searching 26 crossings in all coordinates changed their barriers by about 20% of their mean, and lowered 5 by over 0.1 eV. In a small cell, VASP's HSE06 repeated 172 sums of the two relaxation energies to 0.3% of their mean in the wider gaps, and to 0.5% in the narrower. In one more it ended in another electronic state, and was 55% higher. A barrier that rests on an extended curve is rough. Searching 61 defects again, with three times the random moves, found a lower state at 7 of their 183 stable charges (4%).", "definitions": "Q is the mass-weighted distance along the straight line from the higher charge's minimum (x = 0) to the lower's (x = 1). A charge's relaxation energy is its energy at the other's structure above its own minimum. Its phonon energy is from the cell's curvature along Q about that minimum, and its Huang–Rhys factor counts the phonons in its relaxation. A barrier on the curves is the least classical energy at which the two states meet, with the carrier at its band's edge. Tunnelling or a crossing off the line can make a real activation energy far lower, and a repulsive centre's field adds to it. Marcus's is (released − λ)²/4λ, for the mean relaxation energy λ, where the two are within twofold. A capture is inverted if it releases more than the final charge's relaxation energy. Light's energies are vertical ones, between the level and that band's edge. They're given where they lie in the gap and both charges keep the carrier on the defect, and don't show that it glows. A width is at half height, for a Gaussian. It takes one vibration along the line for all those in the cell, and so is narrower than they would give wherever soft and stiff ones both take part. A cross-section is for direct capture by many phonons alone, into one final structure, and is the coefficient over √(3kT/m), with the density-of-states mass. It leaves out capture through excited or hydrogen-like states, other vibrations, Auger capture and light, so a real one can be far larger. The carrier is taken to be in its band, though many oxides trap holes by themselves. A host's atom between the sites, with an empty site beside it, has sometimes just swung aside by about 1 Å, with its bonds whole. A small v is a vacancy.", "band_gap_eV": {"HSE06": 8.11, "DD-r²SCAN": 10.15, "HISS": 9.45, "r²SCAN": 7.15}, "level_above_valence_band_eV": {"HSE06": 7.92, "DD-r²SCAN": 9.05, "HISS": 8.69, "r²SCAN": 7.05}, "distance_between_the_minima_u½Å": {"HSE06": 3.26, "DD-r²SCAN": 3.32, "HISS": 3.36, "r²SCAN": 3.1}, "longest_move_of_an_atom_Å": {"HSE06": 0.23, "DD-r²SCAN": 0.23, "HISS": 0.23, "r²SCAN": 0.23}, "part_of_each_relaxation_energy_from_ions_beyond_the_cell_eV": 0.39, "states": [{"charge": 0, "net_spin_μB": 0, "structure_in_HSE06": "One Y lies 0.31 Å from a 6-fold site of Al, with 8 O at 2.05 to 3.06 Å. One La lies 0.56 Å from a 6-fold site of Al, with 10 O at 2.13 to 3.06 Å. Those two atoms are 3.65 Å apart.", "relaxation_energy_eV": {"HSE06": 1.49, "DD-r²SCAN": 1.6, "HISS": 1.58, "r²SCAN": 1.43}, "phonon_energy_meV": {"HSE06": 30, "DD-r²SCAN": 31, "HISS": 30, "r²SCAN": 31}, "Huang_Rhys_factor": {"HSE06": 40.0, "DD-r²SCAN": 43.0, "HISS": 43.0, "r²SCAN": 38.0}}, {"charge": -1, "net_spin_μB": 1, "structure_in_HSE06": "One Y lies 0.35 Å from a 6-fold site of Al, with 7 O at 2.08 to 3.04 Å. One La lies 0.39 Å from a 6-fold site of Al, with 9 O at 2.18 to 3.06 Å. Those two atoms are 3.36 Å apart.", "relaxation_is_a_rough_one_from_an_extended_curve_in": "HSE06, DD-r²SCAN, HISS and r²SCAN", "relaxation_energy_eV": {"HSE06": 1.46, "DD-r²SCAN": 1.62, "HISS": 1.6, "r²SCAN": 1.33}, "phonon_energy_meV": {"HSE06": 31, "DD-r²SCAN": 33, "HISS": 32, "r²SCAN": 32}, "Huang_Rhys_factor": {"HSE06": 38.0, "DD-r²SCAN": 41.0, "HISS": 41.0, "r²SCAN": 33.0}}], "electron_capture": {"reaction": "La_Al–Y_Al(0) + e⁻ → La_Al–Y_Al(-1)", "centre": "neutral", "energy_released_eV": {"HSE06": 0.2, "DD-r²SCAN": 1.1, "HISS": 0.75, "r²SCAN": 0.1}, "barrier_rests_on_an_extended_curve_in": "HSE06, DD-r²SCAN and r²SCAN", "barrier_on_the_curves_eV": {"DD-r²SCAN": 0.05}, "Marcus's_barrier_eV": {"HSE06": 0.28, "DD-r²SCAN": 0.04, "HISS": 0.11, "r²SCAN": 0.3}, "absorbed_light_that_frees_the_carrier_eV": {"HSE06": 1.68, "DD-r²SCAN": 2.69, "HISS": 2.33, "r²SCAN": 1.54}, "direct_multiphonon_cross_section_at_300_K_cm²": {"HSE06": 2.6e-18, "DD-r²SCAN": 2.2e-14, "HISS": 1.6e-15, "r²SCAN": 1.1e-18}, "its_range_among_the_hybrids_in_decades": 3.9, "in_HSE06": {"coupling_eV_per_u½Å": 0.096, "coupling_taken_at": "La_Al–Y_Al(-1)", "Sommerfeld_factor_at_300_K": 1.0, "coefficient_at_300_K_cm³_per_s": 4.9e-11, "cross_section_cm²": {"150 K": 1.1e-20, "450 K": 2.9e-17}, "its_activation_energy_near_300_K_eV": 0.17}}, "hole_capture": {"reaction": "La_Al–Y_Al(-1) + h⁺ → La_Al–Y_Al(0)", "centre": "attractive", "energy_released_eV": {"HSE06": 7.92, "DD-r²SCAN": 9.05, "HISS": 8.69, "r²SCAN": 7.05}, "barrier_on_the_curves_eV": {"HSE06": "over 2.5", "DD-r²SCAN": "over 2.5", "HISS": "over 2.5", "r²SCAN": "over 2.5"}, "Marcus's_barrier_eV": {"HSE06": "over 2.5", "DD-r²SCAN": "over 2.5", "HISS": "over 2.5", "r²SCAN": "over 2.5"}, "emitted_light_eV": {"HSE06": 6.43, "DD-r²SCAN": 7.46, "HISS": 7.11, "r²SCAN": 5.62}, "its_width_at_0_K_eV": {"HSE06": 0.63, "DD-r²SCAN": 0.65, "HISS": 0.64, "r²SCAN": 0.63}, "doubts_on_the_cross_section": "In HSE06 the capture releases over three times its relaxation energy, where one vibration gives far too little, and other routes usually take over. An attractive centre often captures much faster through its hydrogen-like states.", "direct_multiphonon_cross_section_at_300_K_cm²": {"HSE06": "under 1e-24", "DD-r²SCAN": "under 1e-24", "HISS": "under 1e-24", "r²SCAN": "under 1e-24"}, "in_HSE06": {"coupling_eV_per_u½Å": 0.066, "coupling_taken_at": "La_Al–Y_Al(-1)", "Sommerfeld_factor_at_300_K": 15.0}}, "agreement_between_methods": {"the_level_lies": {"in the gap's upper half": "HSE06, DD-r²SCAN, HISS and r²SCAN"}, "the_lower_barrier_on_the_curves_is": {"the electron's": "HSE06, DD-r²SCAN, HISS and r²SCAN"}, "the_electron's_capture_is": {"not inverted": "HSE06, DD-r²SCAN, HISS and r²SCAN"}, "the_hole's_capture_is": {"inverted": "HSE06, DD-r²SCAN, HISS and r²SCAN"}, "range_of_λ_among_the_hybrids_as_percent_of_its_mean": 9}, "atoms_in_HSE06": {"orbital_that_takes_the_carrier": "By Löwdin's projections at x = 0.5 and one k-point, which can make like atoms differ, it has 39% on Y1 (mostly d) and 32% on La1 (mostly d), and 3% on the half of the atoms that is furthest from the defect.", "bonds_and_near_distances_that_change_most_Å_from_0_to_-1": ["Y1–La1 3.65 → 3.36", "O10–La1 2.820 → 3.065", "O11–La1 2.837 → 3.060", "O6–Y1 3.014 → 3.194", "O12–La1 3.063 → 3.217", "O6–Al1 1.922 → 1.776", "O13–La1 3.108 → 2.984"], "columns": "atom | place at x = 0, in Å from the defect's middle | move to x = 1, in Å | moments at x = 0 and 1, in μB | Bader charges likewise", "nearest_atoms": ["Y1 | -1.19 0.67 -1.21 | 0.06 -0.01 0.04 | 0.00 0.31 | 2.20 1.92", "La1 | 1.19 -0.67 1.21 | -0.12 0.07 -0.17 | 0.00 0.28 | 2.10 1.83", "O1 | 0.80 0.70 -0.71 | 0.12 0.10 -0.13 | 0.00 0.04 | -1.58 -1.60", "O2 | -2.10 2.44 -0.63 | 0.01 -0.01 0.01 | 0.00 0.00 | -1.65 -1.66", "O3 | -2.37 -0.95 -0.66 | -0.02 0.00 0.03 | 0.00 0.03 | -1.66 -1.69", "O4 | 2.30 -2.47 1.51 | -0.03 0.07 0.00 | 0.00 0.01 | -1.63 -1.66", "O5 | 2.15 1.22 1.54 | 0.00 0.01 0.00 | 0.00 0.01 | -1.64 -1.66", "O6 | -0.96 -0.76 1.44 | -0.04 -0.09 0.20 | 0.00 0.07 | -1.64 -1.69", "O7 | -0.41 -0.59 -2.91 | 0.02 -0.01 -0.01 | 0.00 0.00 | -1.67 -1.68", "O8 | -0.50 2.04 -2.91 | 0.02 0.01 -0.02 | 0.00 0.01 | -1.68 -1.69", "O9 | -2.74 0.65 -2.90 | 0.00 -0.01 0.01 | 0.00 0.01 | -1.68 -1.69", "O10 | 2.76 -0.58 3.55 | 0.01 0.01 0.04 | 0.00 0.01 | -1.71 -1.72", "O11 | 0.42 -2.11 3.53 | 0.00 -0.04 0.07 | 0.00 0.00 | -1.71 -1.72", "O12 | 4.24 -0.80 1.49 | 0.01 0.00 0.00 | 0.00 0.00 | -1.72 -1.73", "O13 | -0.31 2.04 1.42 | 0.01 -0.03 0.00 | 0.00 0.01 | -1.72 -1.72", "Al1 | -1.35 -2.05 2.81 | -0.01 -0.02 0.08 | 0.00 0.01 | 2.58 2.58"]}, "curves_in_HSE06": {"columns": "x | Q in u½Å | the cell's energy in eV above its own minimum, of La_Al–Y_Al(0) | of La_Al–Y_Al(-1). Brackets mark a point that the curve leaves out, as one charge's electrons are changing their state there or before it, and a dash one that wasn't obtained.", "points": ["-1.43 | -4.66 | 2.615 | (3.245)", "-1.07 | -3.48 | 1.413 | (2.066)", "-0.71 | -2.32 | 0.610 | (1.279)", "-0.35 | -1.15 | 0.147 | (0.822)", "0.00 | 0.00 | 0.000 | (0.647)", "0.25 | 0.81 | 0.070 | (0.536)", "0.50 | 1.63 | 0.278 | 0.281", "0.75 | 2.44 | 0.619 | 0.075", "1.00 | 3.26 | 1.093 | 0.000", "1.35 | 4.38 | 1.967 | 0.157", "1.67 | 5.44 | 3.035 | 0.614", "2.00 | 6.51 | 4.374 | 1.413", "2.34 | 7.61 | 6.045 | 2.613"]}, "host_crystal": {"primitive_cell_Å": ["-4.7596 0.0000 0.0000", "2.3798 -4.1219 0.0000", "-2.3798 1.3740 4.3321"], "supercell_matrix": [[-2, -3, -1], [0, 2, -1], [3, 0, -1]], "nearest_image_Å": 12.7, "means_over_directions_in_r²SCAN": {"optical_permittivity": 3.1, "static_permittivity": 10.1, "mean_longitudinal_optical_phonon_meV": 108}, "masses_of_one_band_and_valley_in_HSE06": {"electron": {"density_of_states": 0.38, "harmonic_mean": 0.38}, "hole": {"density_of_states": 2.1, "harmonic_mean": 0.9}}}, "run_times": ["HSE06 relaxation and search for lower electronic states in our DFT code, 3 runs (190 atoms): 20 to 26 s each on one H100.", "HSE06 in our DFT code: both charges' relaxations, the points of both curves, and the searches for lower electronic states (190 atoms): 173 s on one H100.", "HSE06 relaxation of the perfect supercell, and band edges in the primitive cell, in our DFT code (190 atoms): 22 s on one H200.", "HSE06 electron–phonon couplings with the band edges in our DFT code (190 atoms): 79 s on one H100.", "DD-r²SCAN in our DFT code: both charges' relaxations, the points of both curves, and the searches for lower electronic states (190 atoms): 200 s on one H100.", "DD-r²SCAN relaxation of the perfect supercell, and band edges in the primitive cell, in our DFT code (190 atoms): 14 s on one H200.", "HISS in our DFT code: both charges' relaxations, the points of both curves, and the searches for lower electronic states (190 atoms): 273 s on one H100.", "HISS relaxation of the perfect supercell, and band edges in the primitive cell, in our DFT code (190 atoms): 28 s on one H200.", "r²SCAN in our DFT code: both charges' relaxations, the points of both curves, and the searches for lower electronic states (190 atoms): 574 s on 32 vCPUs (Intel Xeon 6975P-C).", "r²SCAN relaxation of the perfect supercell, and band edges in the primitive cell, in our DFT code (190 atoms): 12 s on 32 vCPUs (AMD EPYC)."]}